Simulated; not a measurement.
{"formula": "La2NiMnO6", "space_group": "R-3", "property": "surface energy and band edges", "of": {"face": "(1 0 -1 1)", "termination": "half a plane of Ni, with O at 0.89 Å beneath it as cut"}, "method": {"name": "r²SCAN+U (U = 2.4 eV on Ni and 1.7 eV on Mn) on a slab", "program": "dft", "known_error": "Magnets with a gap are untested, and on ten faces of other crystals ionisation energies were on average 0.8 eV too low in r²SCAN and 0.4 eV off in HSE06, and up to 1.7 and 1.1 too low. No slab in those tests had a U."}, "notes": ["The slab was started in the crystal's magnetic order, and no other was tried at the face.", "The band edges are the crystal's own, and leave out the face's states in the gap.", "The moments are sizes, for each element's outermost atoms, however deep those lie. Each is within a sphere whose radius is about 0.4 of its atom's shortest bond, so a change in that bond at the face changes the value by that alone.", "The cut leaves half of one plane on each side, and a face that ends in a whole plane can have very different values.", "The cut breaks 15.5 La–O (2.43 to 2.76 Å) and 11.6 Ni–O (2.03 Å) bonds per nm², for the two new faces together.", "With a U, the d or f electrons at a face may have several states, and no other was sought.", "The slab is bare and stoichiometric. A learned potential (PET-OMat) chose its cut and starting positions, from which r²SCAN+U relaxed it, with its middle held. A reconstruction may have been missed.", "The remaining notes are on the crystal's structure and ground state.", "In our tests on oxides, the gap in r²SCAN with a U missed measured ones by 0.5 eV on average, and was about as often too wide as too narrow.", "r²SCAN+U can choose the wrong magnetic order, or give one to a crystal that really has none."], "caution": "Some of these results are doubtful; see the notes after them.", "values": {"surface_energy_J_per_m2": 1.61, "ionisation_energy_eV": 4.34, "electron_affinity_eV": 2.52, "gap_at_face_eV": 1.64, "empty_surface_states_below_conduction_bottom_eV": 0.19, "tensile_surface_stress_averaged_over_directions_N_per_m": -0.5, "outer_atoms_move_out_from_slab_middle_A": {"Ni": -0.41}, "moment_within_spheres_of_topmost_atoms_μB": {"Ni": 1.47, "Mn": 2.59}, "their_moment_within_spheres_in_the_crystal_μB": {"Ni": 1.64, "Mn": 2.73}}, "structure": {"cell": {"a": 5.521, "c": 13.227}, "sites": [["La", "6c", 0, 0, 0.2501], ["Ni", "3a", 0, 0, 0], ["Mn", "3b", 0, 0, 0.5], ["O", "18f", 0.0127, 0.4463, 0.2483]], "relaxed_in": "r²SCAN+U (U = 2.4 eV on Ni and 1.7 eV on Mn)", "starting_structure": "a calculated one from the Open Quantum Materials Database", "slab": {"atoms": 100, "thickness_A": 22.5, "surface_cell": {"a": 5.52, "b": 9.38, "gamma": 90.0}}}, "ground_state": {"method": "r²SCAN+U", "program": "dft", "energy_above_hull_meV_per_atom": 0, "magnetic_order": "ferromagnetic"}, "notes_on_the_results": {"notes": ["A calculation of the band edges in HSE06 failed.", "The surface stress isn't converged with thickness: a thinner slab gives -0.2 N/m."]}, "run_times": {"this_property": ["The learned potential PET-OMat, first guess at the structure, which DFT may not use (10 atoms): 11 s on 4 vCPUs (AMD EPYC).", "The learned potential PET-OMat, screening and relaxations of candidate slabs, 3 runs (at most 96 atoms): from 75 s (1 face) to 4.0 min (13 faces) on 16 vCPUs (AMD EPYC), summing to 7.9 min.", "r²SCAN+U relaxation in a fixed cell, 6 runs (spin-polarised, cell with vacuum): from 39 s (40 atoms, 9 k-points, 5 steps) to 2.6 min (100 atoms, 6 k-points, 7 steps) on 16 vCPUs (AMD EPYC), summing to 7.7 min.", "r²SCAN+U single point, 10 runs (spin-polarised): from 19 s (20 atoms, 72 k-points) to 2.7 min (100 atoms, 12 k-points, cell with vacuum) on 16 vCPUs (AMD EPYC), summing to 8.5 min.", "r²SCAN+U single point, 2 runs (10 atoms, 108 k-points, spin-polarised): 24 to 25 s each on 4 vCPUs (AMD EPYC).", "r²SCAN+U single point with band energies, 3 runs (12 k-points, spin-polarised, cell with vacuum): from 1.7 min (60 atoms, bands at 29 k-points) to 4.8 min (100 atoms, bands at 22 k-points) on 16 vCPUs (AMD EPYC), summing to 8.6 min.", "r²SCAN+U single point with band energies (10 atoms, 4×4×4 k-mesh, bands at 1 k-point, spin-polarised): 12 s on 4 vCPUs (AMD EPYC).", "HSE06 single point with band energies (10 atoms, 4×4×4 k-mesh, bands at 2 k-points, spin-polarised): 28 s on 16 vCPUs (AMD EPYC).", "HSE06 single point, 2 runs (40 atoms, 6 k-points, spin-polarised, cell with vacuum): 41 to 56 min each on 16 vCPUs (AMD EPYC).", "HSE06 single point, unfinished (60 atoms, 6 k-points, spin-polarised, cell with vacuum): 5.0 h on 16 vCPUs (AMD EPYC).", "Together these used 115 vCPU-hours.", "These runs were for 3 cuts of its faces together."]}}